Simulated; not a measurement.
{"step": "Ru(CH3)Cp(CO)2* → RuCp(CO)2* + CH3*", "covered_by": "NH*, 12 in the cell, or 7.5 a nm²", "abbreviations": {"Cp": "cyclopentadienyl, C5H5"}, "face": "Ru(0001)", "about": "Part of a network of reactions for the thermal atomic layer deposition of Ru on itself. The slab was cut from the crystal at rev-vdW-DF2's lattice (a = 2.711, c = 4.276 Å), and is 6.4 Å thick, with its lowest 50% of atoms held. In rev-vdW-DF2's tests of this slab with Cl, CO and an adatom, a finer k-mesh than the energies' moved an energy of adsorption by up to 0.01 eV (0.5%), a wider cell (where the site was the same) by 0.01 eV (0.6%), and more held layers by 0.07 eV (3.3%), where the percentages are of those energies' mean size.", "method": "Plane-wave PAW DFT in our DFT code. rev-vdW-DF2 made the structures and vibrations, from starts that learned potentials proposed, and r²SCAN+rVV10, optB88-vdW and RPBE are single points on those structures. optB88-vdW is close kin to rev-vdW-DF2, so their agreement shows little. RPBE has no dispersion, so it binds large fragments too weakly, to the slab and to each other. A star marks what is adsorbed. Energies are electronic, with no zero-point energy unless they say so. PET-MAD ran with D3 dispersion. The slab is Ru100, with its lowest 50 atoms held, in a cell of 1.59 nm² by 25 Å, with a dipole correction. Its k-mesh is 2×2 shifted for structures and 3×3 shifted for energies, which are extrapolated from a Gaussian smearing of 0.2 eV. Each energy had a search for lower electronic states. rev-vdW-DF2's also tested for a magnet, and the other methods have spin only where it found one. In a bond or a structure the slab's atoms are marked (s) and the layer's (l), and z is from the slab's highest atom under the layer alone. Atoms count as bonded within 1.22 times the sum of their covalent radii plus 0.1 Å, and hollows of different stacking aren't told apart. Wavenumbers are with the slab held still, so by the reduced mass the stretch of a bond to one of its atoms is too low, by up to about half where that atom is much the lighter. The layer is held still too, so the stretch of a heavy atom's bond to one of its light atoms can be several times too low. The layer's copies are spectators, and whatever the equation names is added to them. Every structure has that same count, which stay whole on the slab but are arranged anew, and its energy is taken against the layer alone, as its own search arranged it, which needn't be the lowest way. What is added can squeeze the spectators into the rest of a small cell, which can cost more than on a wide face at this coverage. Only a metal atom that is added, bare or in a complex, may bond to spectators, and not if one of its ligands is their like. Any other bond to one counts as another species, and so as another step. Whether such a layer would form, or last at a process's temperature, isn't tested here. Each reactant and product is at its lowest found, in a cell of its own with the whole layer. But Ru(CH3)Cp(CO)2* was sought by landing the free molecule, so a lower form may lie behind a barrier. A path may pass through such a form, and the values still count from the given one.", "the_layer_alone_in_rev-vdW-DF2": {"copies_by_their_bonds": {"N to 3 Ru": 12}}, "search": "The learned potential PET-MAD began 18 scans and 40 guesses with the bonds half made, tried tops in 80 further arrangements of the spectators, and refined the lowest. DFT tried 3 of its lowest paths, and a lower one may exist. Moves between sites, of the spectators too, are taken to be faster than the step.", "known_errors": ["Against 15 barriers of small molecules on Ru, Rh, Ir and NiAl, derived from measurements (three are those of functionals that match molecular beams, one of them RPBE), the mean absolute error was 0.41 eV (46% of the mean size) in rev-vdW-DF2, 0.50 (55%) in r²SCAN+rVV10, 0.35 (39%) in optB88-vdW and 0.16 (18%) in RPBE. On average rev-vdW-DF2 put the 7 from the gas 0.56 eV (77%) too low, the 5 splittings on the surface 0.29 eV (31%) too low and the 3 recombinations 0.28 eV (22%) too high. In rev-vdW-DF2, 29 differences between them of over 0.2 eV (0.87 on average) were 58% off, and 86% had the right sign. So rev-vdW-DF2 missed our pass mark (0.2 eV and 25%, with differences under 50% off and 85% right in sign). RPBE met it. Trends between faces are barely tested. No measured case had a halogen, a precursor or a large ligand, or was on Mo or a silicide.", "In all 26 whole reactions that were checked against tabulated enthalpies (of metal halides, carbonyls and RuO₄), all four methods put the way from the gaseous precursor to the film too far uphill, by a mean 1.6 to 1.9 eV a molecule (47% to 57% of the mean size). Their spread doesn't show this error, and how it's shared among the steps is unknown.", "That check is of clean faces. Among spectators only two values were checked, water's binding among O on Ru and CO's barrier to burning among O on Rh (with 0.44 of a layer, against the measured 0.5), and the mean absolute error was 0.18 eV (20% of the mean size) in rev-vdW-DF2, 0.33 (37%) in r²SCAN+rVV10, 0.18 (21%) in optB88-vdW and 0.27 (30%) in RPBE. These are too few for a pass.", "A lower arrangement may exist. A fragment that is no step's reactant has seldom had such a start.", "Of 161 random states and tops on covered faces, a search twice as long from another seed found one lower by over 0.1 eV for 29 (18%), by 1.12 eV at most, and only a higher one for 25. It found one for 1 of the 2 that had none.", "In 14 random cases with no spin in the narrower cells, VASP's r²SCAN+rVV10 gave the saddles' heights over their two ends within 0.008 eV of this program's on average (1.0% of their mean size), and 0.04 eV at worst."], "outcome": "The top is a saddle that was converged on DFT's forces, with a negative curvature along its mode. DFT relaxations from its two sides gave the structures before and after it. Those could stop at 0.05 eV/Å, so either may be a shelf and no true minimum.", "top_above_the_reactants_eV": {"covered": {"rev-vdW-DF2": 1.02, "r²SCAN+rVV10": 1.07, "optB88-vdW": 1.0, "RPBE": 1.02, "range": "0.07 eV, 7% of their mean size (0.07 eV without RPBE)"}, "clean": {"rev-vdW-DF2": 0.43, "r²SCAN+rVV10": 0.42, "optB88-vdW": 0.44, "RPBE": 0.43}}, "top_above_the_free_molecule_eV": {"covered": {"rev-vdW-DF2": -1.15, "r²SCAN+rVV10": -1.71, "optB88-vdW": -1.02, "RPBE": 1.7, "range": "3.41 eV, 244% of their mean size (0.69 eV without RPBE)", "signs": "differ, but only by RPBE's"}, "clean": {"rev-vdW-DF2": -2.4, "r²SCAN+rVV10": -2.91, "optB88-vdW": -2.2, "RPBE": 0.02}}, "rise_of_the_top_from_the_clean_face_eV": {"rev-vdW-DF2": 1.24, "r²SCAN+rVV10": 1.2, "optB88-vdW": 1.18, "RPBE": 1.68, "range": "0.50 eV, 38% of their mean size (0.06 eV without RPBE)", "signs": "agree"}, "entrance": "PET-MAD pressed the molecule through the layer onto the slab and lifted it off in several ways, and DFT relaxed only the highest point of the lowest one or two, with the height of its centre held and springs that keep its bonds from stretching far, which can raise it. A point whose layer then moved by over 0.8 Å is passed over, so the easiest way in may be lower. It lay 3.6 Å from the slab, and at -0.31 eV against the free molecule in rev-vdW-DF2. So no clear barrier over the gas was seen, but the potential may hide one further in.", "rates": {"about": "By transition-state theory, at kT/h over the highest in free energy of the top and the two sides, with no tunnelling, diffusion or count of equivalent paths. Where two fragments meet, a constant is per site, and is to be multiplied by both coverages. The adsorbate's atoms vibrate harmonically on a rigid slab, with imaginary modes and those under 50 cm⁻¹ raised to that, which understates the entropy of what is loosely bound. They leave out the layer's own vibrations and the entropy of its arrangements. The products apart have no energy here, so no rise to them is counted.", "°C": [200, 300, 400], "forward": {"rev-vdW-DF2_zero_point_change_to_the_top_eV": -0.05, "rev-vdW-DF2_prefactor_over_the_top_at_300_°C_per_s": "4.6e+12", "log10_rate_constant_per_s": {"rev-vdW-DF2": [2.3, 4.1, 5.4], "r²SCAN+rVV10": [1.7, 3.7, 5.1], "optB88-vdW": [2.5, 4.3, 5.6], "RPBE": [2.3, 4.1, 5.4], "range": [0.8, 0.6, 0.5], "range_without_RPBE": [0.8, 0.6, 0.5]}}, "from_the_gas": {"about": "Of an ideal gas that is trapped at every collision, and then either leaves or takes this step, on 15 sites a nm². It assumes a free way to where the path begins, which may be a ready hole in the layer, so the real chance may be orders of magnitude lower.", "collisions_per_site_and_s_at_10_Pa": [5200.0, 4800.0, 4400.0], "log10_chance_per_collision_if_the_way_in_is_free": {"rev-vdW-DF2": [0.0, 0.0, 0.0], "r²SCAN+rVV10": [0.0, 0.0, 0.0], "optB88-vdW": [0.0, 0.0, 0.0], "RPBE": [-24.3, -21.2, -18.9], "range": [24.3, 21.2, 18.9], "range_without_RPBE": [0.0, 0.0, 0.0]}}}, "in_rev-vdW-DF2": {"apart": {"Ru(CH3)Cp(CO)2*": "Ru to 3 Ru; C to 3 Ru (×2); O to 1 Ru (×2)"}, "along_the_path": {"before": {"eV_against_the_top_on_the_structures_mesh": -0.75, "parting_Ru1–C2_Å": 2.18, "bonded": "Ru to 3 Ru; C to 3 Ru; O to 1 Ru; C to 1 Ru"}, "top": {"eV_against_the_top_on_the_structures_mesh": 0.0, "parting_Ru1–C2_Å": 2.56, "bonded": "Ru to 3 Ru; C to 1 Ru (×2); C to 3 Ru; O to 1 Ru"}, "after": {"eV_against_the_top_on_the_structures_mesh": -1.0, "parting_Ru1–C2_Å": 3.74, "bonded": "Ru to 3 Ru; C to 1 Ru (×3)"}}, "at_the_top": {"bonds_to_the_slab_Å": {"Ru1–Ru(s)": [2.7, 2.72, 2.95], "C2–Ru(s)": [2.38], "C16–Ru(s)": [2.12, 2.18, 2.19], "O17–Ru(s)": [2.2], "C18–Ru(s)": [1.94]}, "own_bonds_Å": {"Ru1–C6": 2.24, "Ru1–C8": 2.28, "C6–C8": 1.43, "Ru1–C10": 2.27, "C8–C10": 1.42, "Ru1–C12": 2.23, "C10–C12": 1.43, "Ru1–C14": 2.2, "C6–C14": 1.44, "C12–C14": 1.43, "Ru1–C16": 2.03, "C16–O17": 1.26, "Ru1–C18": 2.16, "C18–O19": 1.2}, "bader_charge_e": -0.99, "bader_charges_e": {"Ru1": 0.62, "C2": -0.26, "C6": -0.11, "C8": -0.08, "C10": -0.09, "C12": -0.09, "C14": -0.1, "C16": 0.34, "O17": -1.08, "C18": 0.67, "O19": -1.16}, "work_function_eV": {"the_layer_alone": 3.21, "with_it": 3.23}, "wavenumbers_cm-1": "256i 41 74 82 91 106 137 154 158 177 206 261 278 287 307 317 344 370 384 399 453 467 537 561 568 579 663 780 798 804 809 814 866 883 982 997 1038 1039 1074 1107 1237 1336 1339 1343 1355 1373 1402 1403 1685 2900 3011 3069 3130 3133 3143 3147 3158", "to_the_nearest_spectators_Å": ["H15–H(l) 2.00", "H4–H(l) 2.04", "H7–N(l) 2.49"], "structure_Å": "Ru1 0.00 0.00 2.29; C2 0.91 2.39 2.39; H3 0.93 1.88 3.37; H4 0.22 3.23 2.47; H5 1.95 2.69 2.19; C6 -0.70 -1.93 3.19; H7 -0.92 -2.81 2.59; C8 0.55 -1.62 3.80; H9 1.46 -2.20 3.70; C10 0.43 -0.38 4.49; H11 1.24 0.13 5.01; C12 -0.91 0.09 4.32; H13 -1.33 1.02 4.72; C14 -1.61 -0.86 3.52; H15 -2.63 -0.75 3.17; C16 -1.34 1.25 1.43; O17 -2.29 1.86 2.00; C18 2.12 -0.08 1.89; O19 2.94 0.01 2.76; Ru(s) -1.17 -0.27 -0.13; Ru(s) 1.53 -0.26 0.05; Ru(s) 0.17 2.03 0.16; Ru(s) -2.59 2.11 -0.16; H(l) -3.97 -1.86 2.18; H(l) 0.16 5.25 2.17; N(l) -2.47 -4.17 1.20"}}, "notes": ["In RPBE the reactant lies above the free molecule at this structure, so barriers and rates from that state mean little there."], "doubts": ["Some of these results are doubtful; see the notes after them."], "notes_on_the_results": {"doubts": ["On PET-MAD 16 of 112 starts of Ru(CH3)Cp(CO)2* on the clean face broke up, so it may split as it lands. Its state is only the lowest that stayed whole."]}, "run_times": ["a search for a fragment's layers with the learned potential PET-MAD (162 atoms): 2,599 s on 16 vCPUs (AMD EPYC).", "anneals by molecular dynamics, and relaxations with a learned potential, and not DFT (124 atoms): 93 s on one shared H100.", "relaxations with a learned potential, and not DFT (124 atoms): 1 s on one shared H100.", "rev-vdW-DF2 relaxation of a slab in our DFT code, 4 runs (124 atoms): 105 to 121 s each on 16 vCPUs (AMD EPYC).", "rev-vdW-DF2 single point on a slab in our DFT code, with a search for lower electronic states, 4 runs (124 to 143 atoms): 83 to 1,520 s each on 16 vCPUs (AMD EPYC).", "a search for a fragment's poses with the learned potential PET-MAD (119 atoms): 1,992 s on 16 vCPUs (Intel Xeon).", "a search for a step's saddles with the learned potential PET-MAD, 2 runs (119 to 143 atoms): 2,286 to 4,334 s each on 16 vCPUs (AMD EPYC).", "a search for a fragment's poses among spectators with the learned potential PET-MAD (143 atoms): 1,631 s on 16 vCPUs (AMD EPYC).", "rev-vdW-DF2 search for a saddle and its ends in our DFT code, with the learned potential PET-MAD choosing the steps (143 atoms): 2,643 s on 16 vCPUs (AMD EPYC).", "r²SCAN+rVV10 single point on a slab in our DFT code, with a search for lower electronic states, 2 runs (124 to 143 atoms): 439 to 611 s each on 16 vCPUs (AMD EPYC, Intel Xeon).", "optB88-vdW single point on a slab in our DFT code, with a search for lower electronic states, 2 runs (124 to 143 atoms): 150 to 201 s each on 16 vCPUs (AMD EPYC, Intel Xeon).", "RPBE single point on a slab in our DFT code, with a search for lower electronic states, 2 runs (124 to 143 atoms): 127 to 165 s each on 16 vCPUs (AMD EPYC).", "rev-vdW-DF2 force constants of an adsorbate by finite differences in our DFT code, 4 runs (143 atoms): 954 to 2,537 s each on 16 vCPUs (AMD EPYC, Intel Xeon)."]}